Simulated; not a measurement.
{"material": "Ag on CdS(0001)", "family": "semiconductors under one contact", "design": {"semiconductor": "CdS", "face": "(0001)", "contact": "Ag"}, "name": "Ag on CdS(0001)", "semiconductor": "CdS", "semiconductor_face": "(0001)", "contact": "Ag", "contact_structure": "fcc", "contact_space_group": "Fm-3m", "spin": "none, so any magnetic order is left out", "terminating_element": null, "segregated_element": null, "method": "Periodic cells of alternating semiconductor and contact, each with two interfaces and its own orientation of the contact, which takes the strain. The learned potential PET-MAD chose each cell's endings and arrangement. Our DFT code then relaxed all but the semiconductor's middle in r²SCAN (PAW, 480 eV). A barrier joins r²SCAN's Fermi level to the bulk's HSE06 band edges through the electrostatic potential in that middle, with spin–orbit coupling in the valence edge. It is the named face's, and the interface energy is the mean of that face's and the opposite one's. The interface energy is against the bulk semiconductor and the strained contact, whose strain energy is the learned potential's, at the chemical potentials given, which are in the middle of any range that is left free, and against the pure element for any added atoms. That with no reservoir has each cell at the potentials that favour it least, of those that the two crystals allow. A relaxation has settled once its forces are under 0.12 eV/Å and the next step promises under 0.03 eV, or once they are under 0.35 eV/Å and two steps have gained under 0.03 eV.", "check_against_measurements": {"summary": "The calculated electron barriers were compared with 84 published values, for cleanly laid metals and a few silicides on 16 semiconductors, and their difference between two semiconductors under one contact was 0.42 eV off (root mean square), or 0.38 eV without two partly finished cases. Diamond, SiC, GaN and ZnO were then set aside, as their barriers had been 0.6 to 1.2 eV off in separate checks of changing the contact, and on the other eleven it was 0.30 eV off, against 0.58 eV for predicting none, with barriers that were 0.16 eV too low on average, and nearly 0.4 eV on ZnS, ZnTe and CdTe. The difference between two contacts on one III–V crystal was worse than predicting none, and so was that between two nitrides or other such compounds on Si or Ge. On Ge, counting a later comparison, six of the seven contacts that were calculated under 0.35 eV measure 0.49 to 0.60. The ordered alloys, InAs, GaSb, AlSb, AlP, BP, BAs, BeTe, CdSe, the polar faces of CdS, compound contacts on any of these but Si and Ge, hole barriers, interface energies and the effect of changing the face are unchecked.", "properties": {"electron barrier": {"bar": "missed, with an error in a change of 0.42 eV, against a bar of 0.40 and 1.50 for predicting no change, once two partly finished cases are counted", "least_change_taken_as_resolved": "0.45 eV"}}, "failed": {"a barrier's change between two contacts on one III–V crystal": "an error in a change of 0.22 eV, against a bar of 0.40 and 0.17 for predicting no change", "a barrier's change between two nitrides or other such compounds on Si or Ge": "an error in a change of 0.36 eV, against a bar of 0.40 and 0.26 for predicting no change"}}, "notes": ["on this polar face the barrier is rough, as the potential's slope in the semiconductor's middle is followed in a straight line to the face", "every interface is clean and at 0 K; the search lets the outer 3 to 4 Å of each crystal mix, which for a reactive metal can take up most or all of the contact, as that may be only 11 Å thick", "the search is short and can miss the lowest arrangement, and the barriers have no image lowering or band bending", "the k-mesh is shifted to leave out the zone's centre, so states at a band's very edge aren't sampled; a negative barrier means that the Fermi level lies in the band, and its size is rough", "VASP supplied the band edges' small steps from the k-mesh to the true extrema, and the spin–orbit shift", "the search could add or remove outer atoms, so the element that meets the contact needn't be the one that usually ends this face"], "caution": "Some of these results are doubtful; see the notes after them.", "electron_barrier_eV": 0.24, "hole_barrier_eV": 1.92, "hse06_band_gap_eV": 2.16, "interface_energy_J_per_m2": 0.66, "interface_energy_with_no_reservoir_J_per_m2": 0.96, "values_are": "means over the cells", "cells_without_a_result": 0, "barrier_standard_error_eV": 0.1, "barrier_standard_error_is": "from the 0.14 eV by which such a contact's cells usually scatter", "chemical_potentials_against_the_elements_eV": {"Cd": -0.81, "S": -0.81, "Ag": 0.0}, "cells": [{"contact_face": "(100)", "contact_strains_percent": [5.6, 1.6], "area_angstrom2": 90.4, "formula": "Ag71Cd44S48", "electron_barrier_eV": 0.32, "hole_barrier_eV": 1.84, "interface_energy_J_per_m2": 0.7, "rough_electron_barrier_at_the_opposite_face_eV": 0.29, "k_mesh": [4, 4, 1], "largest_force_eV_per_angstrom": 0.069, "relaxation_settled": true, "thickest_mixed_layer_angstrom": 0.6, "contact_atoms": 71, "contact_atoms_over_3.6_angstrom_from_the_semiconductors": 49, "structure_from_the_learned_potential": {"lattice_angstrom": [[-8.341, 0.0, 0.0], [2.085, -10.835, 0.0], [-3.041, 3.237, 39.8]], "species": ["Ag", "Ag", "Ag", "Ag", "Ag", "Ag", "Ag", "Ag", "Ag", "Ag", "Ag", "Ag", "Ag", "Ag", "Ag", "Ag", "Ag", "Ag", "Ag", "Ag", "S", "S", "S", "S", "S", "S", "Cd", "Cd", "Cd", "Cd", "Cd", "Cd", "S", "S", "S", "S", "S", "S", "Cd", "Cd", "Cd", "Cd", "Cd", "Cd", "S", "S", "S", "S", "S", "S", "Cd", "Cd", "Cd", "Cd", "Cd", "Cd", "S", "S", "S", "S", "S", "S", "Cd", "Cd", "Cd", "Cd", "Cd", "Cd", "S", "S", "S", "S", "S", "S", "Cd", "Cd", "Cd", "Cd", "Cd", "Cd", "S", "S", "S", "S", "S", "S", "Cd", "Cd", "Cd", "Cd", "Cd", "Cd", "S", "S", "S", "S", "S", "S", "Cd", "Cd", "Cd", "Cd", "Cd", "Cd", "Cd", "Cd", "Ag", "S", "S", "S", "S", "S", "S", "Ag", "Ag", "Ag", "Ag", "Ag", "Ag", "Ag", "Ag", "Ag", "Ag", "Ag", "Ag", "Ag", "Ag", "Ag", "Ag", "Ag", "Ag", "Ag", "Ag", "Ag", "Ag", "Ag", "Ag", "Ag", "Ag", "Ag", "Ag", "Ag", "Ag", "Ag", "Ag", "Ag", "Ag", "Ag", "Ag", "Ag", "Ag", "Ag", "Ag", "Ag", "Ag", "Ag", "Ag", "Ag", "Ag", "Ag", "Ag", "Ag", "Ag"], "cartesian_positions_angstrom": [[0.953, -7.01, -16.497], [-5.237, -0.515, -16.51], [-1.075, -9.206, -16.505], [-5.242, -9.205, -16.504], [-1.071, -0.518, -16.509], [-3.217, -7.011, -16.494], [-3.208, -2.702, -16.499], [-7.38, -2.704, -16.504], [-1.154, -4.855, -16.482], [-5.328, -4.856, -16.483], [-3.178, -0.512, -14.586], [-7.348, -0.514, -14.59], [0.988, -9.206, -14.577], [-3.182, -9.206, -14.574], [0.962, -4.854, -14.575], [-3.209, -4.855, -14.576], [-1.123, -7.032, -14.545], [-5.295, -7.031, -14.545], [-5.283, -2.684, -14.537], [-1.11, -2.684, -14.536], [-2.057, -1.223, -12.347], [-6.228, -1.222, -12.348], [-6.255, -8.389, -12.341], [-2.084, -8.388, -12.34], [-0.051, -4.802, -12.255], [-4.222, -4.802, -12.256], [-2.068, -10.819, -11.45], [0.017, 0.016, -11.451], [0.032, -7.204, -11.385], [-4.139, -7.205, -11.386], [-2.158, -3.609, -11.366], [-6.328, -3.608, -11.366], [-4.168, 0.007, -8.92], [0.002, 0.007, -8.921], [-0.014, -7.225, -8.868], [-4.185, -7.225, -8.869], [-2.087, -3.596, -8.85], [-6.257, -3.597, -8.852], [-2.084, -1.18, -8.04], [-6.254, -1.18, -8.04], [-6.27, -8.434, -8.036], [-2.1, -8.433, -8.036], [-0.001, -4.812, -8.035], [-4.172, -4.813, -8.035], [-6.256, -8.427, -5.5], [0.0, -4.816, -5.5], [-2.085, -8.427, -5.5], [-4.17, -4.816, -5.5], [-6.256, -1.204, -5.5], [-2.085, -1.204, -5.5], [-4.17, -7.223, -4.666], [-6.256, -3.612, -4.666], [0.0, -7.223, -4.666], [-2.085, -3.612, -4.666], [-2.085, -10.835, -4.666], [0.0, 0.0, -4.666], [-4.17, -7.223, -2.112], [-6.256, -3.612, -2.112], [0.0, -7.223, -2.112], [-2.085, -3.612, -2.112], [-2.085, -10.835, -2.112], [0.0, 0.0, -2.112], [-6.256, -8.427, -1.277], [0.0, -4.816, -1.277], [-2.085, -8.427, -1.277], [-4.17, -4.816, -1.277], [-6.256, -1.204, -1.277], [-2.085, -1.204, -1.277], [-6.256, -8.427, 1.277], [0.0, -4.816, 1.277], [-2.085, -8.427, 1.277], [-4.17, -4.816, 1.277], [-6.256, -1.204, 1.277], [-2.085, -1.204, 1.277], [-4.17, -7.223, 2.112], [-6.256, -3.612, 2.112], [0.0, -7.223, 2.112], [-2.085, -3.612, 2.112], [-2.085, -10.835, 2.112], [0.0, 0.0, 2.112], [-4.17, -7.223, 4.666], [-6.256, -3.612, 4.666], [0.0, -7.223, 4.666], [-2.085, -3.612, 4.666], [-2.085, -10.835, 4.666], [0.0, 0.0, 4.666], [-6.256, -8.427, 5.5], [0.0, -4.816, 5.5], [-2.085, -8.427, 5.5], [-4.17, -4.816, 5.5], [-6.256, -1.204, 5.5], [-2.085, -1.204, 5.5], [-2.089, -1.401, 8.02], [-6.251, -1.337, 8.058], [-6.262, -8.462, 8.062], [-2.076, -8.45, 8.063], [0.009, -4.679, 8.098], [-4.169, -4.69, 8.1], [-4.131, -0.112, 8.654], [-0.039, -0.127, 8.651], [-4.174, -7.111, 8.639], [0.005, -7.094, 8.661], [-6.249, -3.685, 9.261], [-2.082, -3.698, 9.28], [-6.292, -8.488, 11.238], [-2.035, -8.454, 11.259], [-6.226, -0.301, 11.216], [-3.828, -0.117, 11.229], [-0.286, -0.15, 11.232], [-4.176, -7.071, 11.249], [0.022, -6.959, 11.276], [-6.241, -3.634, 11.812], [-2.08, -3.735, 11.818], [-2.082, -1.528, 13.276], [-6.241, -5.911, 13.338], [0.007, -3.75, 13.324], [-4.157, -3.757, 13.33], [-2.072, -5.932, 13.362], [0.017, -8.163, 13.59], [-4.158, -8.162, 13.584], [-6.247, -1.654, 13.619], [-6.196, -10.291, 13.65], [-2.123, -10.29, 13.65], [-2.073, -3.779, 15.368], [-4.155, -5.903, 15.393], [0.015, -5.903, 15.394], [-6.244, -3.839, 15.419], [-6.239, -8.054, 15.449], [-2.07, -8.057, 15.449], [-0.059, -1.676, 15.449], [-4.094, -1.675, 15.448], [0.012, -10.326, 15.46], [-4.158, -10.297, 15.53], [-6.237, -5.943, 17.408], [-6.248, -1.653, 17.374], [0.002, -3.799, 17.391], [-2.064, -5.925, 17.39], [-4.149, -8.091, 17.408], [-6.257, -10.284, 17.41], [-2.077, -1.643, 17.438], [-4.148, -3.799, 17.39], [0.02, -8.106, 17.394], [-2.056, -10.284, 17.41], [0.024, -5.952, 19.369], [0.016, -1.627, 19.364], [-2.074, -3.793, 19.378], [-4.139, -5.947, 19.371], [-6.229, -8.115, 19.359], [0.013, -10.286, 19.366], [-4.182, -1.627, 19.364], [-6.245, -3.787, 19.361], [-2.054, -8.11, 19.356], [-4.157, -10.297, 19.341], [-2.043, -5.948, 21.333], [-2.097, -1.619, 21.321], [-4.168, -3.787, 21.337], [-6.214, -5.944, 21.324], [0.044, -8.13, 21.323], [-2.081, -10.288, 21.32], [-6.266, -1.619, 21.33], [0.009, -3.788, 21.336], [-4.125, -8.135, 21.314], [-6.241, -10.289, 21.322]]}, "structure_relaxed_in_r2scan": {"lattice_angstrom": [[-8.341, 0.0, 0.0], [2.085, -10.835, 0.0], [-3.034, 3.237, 39.726]], "species": ["Ag", "Ag", "Ag", "Ag", "Ag", "Ag", "Ag", "Ag", "Ag", "Ag", "Ag", "Ag", "Ag", "Ag", "Ag", "Ag", "Ag", "Ag", "Ag", "Ag", "S", "S", "S", "S", "S", "S", "Cd", "Cd", "Cd", "Cd", "Cd", "Cd", "S", "S", "S", "S", "S", "S", "Cd", "Cd", "Cd", "Cd", "Cd", "Cd", "S", "S", "S", "S", "S", "S", "Cd", "Cd", "Cd", "Cd", "Cd", "Cd", "S", "S", "S", "S", "S", "S", "Cd", "Cd", "Cd", "Cd", "Cd", "Cd", "S", "S", "S", "S", "S", "S", "Cd", "Cd", "Cd", "Cd", "Cd", "Cd", "S", "S", "S", "S", "S", "S", "Cd", "Cd", "Cd", "Cd", "Cd", "Cd", "S", "S", "S", "S", "S", "S", "Cd", "Cd", "Cd", "Cd", "Cd", "Cd", "Cd", "Cd", "Ag", "S", "S", "S", "S", "S", "S", "Ag", "Ag", "Ag", "Ag", "Ag", "Ag", "Ag", "Ag", "Ag", "Ag", "Ag", "Ag", "Ag", "Ag", "Ag", "Ag", "Ag", "Ag", "Ag", "Ag", "Ag", "Ag", "Ag", "Ag", "Ag", "Ag", "Ag", "Ag", "Ag", "Ag", "Ag", "Ag", "Ag", "Ag", "Ag", "Ag", "Ag", "Ag", "Ag", "Ag", "Ag", "Ag", "Ag", "Ag", "Ag", "Ag", "Ag", "Ag", "Ag", "Ag"], "cartesian_positions_angstrom": [[0.943, -7.013, -16.524], [-5.234, -0.509, -16.524], [-1.072, -9.211, -16.526], [-5.243, -9.208, -16.524], [-1.066, -0.511, -16.522], [-3.23, -7.014, -16.52], [-3.223, -2.705, -16.51], [-7.397, -2.708, -16.516], [-1.176, -4.855, -16.498], [-5.353, -4.859, -16.499], [-3.166, -0.511, -14.616], [-7.336, -0.513, -14.618], [0.992, -9.18, -14.615], [-3.175, -9.181, -14.615], [0.917, -4.875, -14.604], [-3.253, -4.876, -14.606], [-1.137, -7.049, -14.602], [-5.309, -7.048, -14.598], [-5.3, -2.681, -14.583], [-1.127, -2.682, -14.579], [-2.046, -1.229, -12.338], [-6.216, -1.229, -12.339], [-6.254, -8.405, -12.312], [-2.085, -8.404, -12.312], [-0.018, -4.808, -12.223], [-4.189, -4.805, -12.225], [-2.058, -10.828, -11.469], [0.028, 0.006, -11.468], [0.03, -7.218, -11.404], [-4.141, -7.215, -11.404], [-2.123, -3.613, -11.386], [-6.294, -3.612, -11.386], [-4.164, 0.0, -8.908], [0.007, 0.001, -8.908], [-0.011, -7.228, -8.856], [-4.181, -7.228, -8.857], [-2.082, -3.601, -8.841], [-6.252, -3.601, -8.841], [-2.079, -1.185, -8.056], [-6.25, -1.185, -8.056], [-6.266, -8.436, -8.054], [-2.096, -8.436, -8.054], [0.003, -4.815, -8.052], [-4.167, -4.815, -8.052], [-6.256, -8.427, -5.5], [0.0, -4.816, -5.5], [-2.085, -8.427, -5.5], [-4.17, -4.816, -5.5], [-6.256, -1.204, -5.5], [-2.085, -1.204, -5.5], [-4.17, -7.223, -4.666], [-6.256, -3.612, -4.666], [0.0, -7.223, -4.666], [-2.085, -3.612, -4.666], [-2.085, -10.835, -4.666], [0.0, 0.0, -4.666], [-4.17, -7.223, -2.112], [-6.256, -3.612, -2.112], [0.0, -7.223, -2.112], [-2.085, -3.612, -2.112], [-2.085, -10.835, -2.112], [0.0, 0.0, -2.112], [-6.256, -8.427, -1.277], [0.0, -4.816, -1.277], [-2.085, -8.427, -1.277], [-4.17, -4.816, -1.277], [-6.256, -1.204, -1.277], [-2.085, -1.204, -1.277], [-6.256, -8.427, 1.277], [0.0, -4.816, 1.277], [-2.085, -8.427, 1.277], [-4.17, -4.816, 1.277], [-6.256, -1.204, 1.277], [-2.085, -1.204, 1.277], [-4.17, -7.223, 2.112], [-6.256, -3.612, 2.112], [0.0, -7.223, 2.112], [-2.085, -3.612, 2.112], [-2.085, -10.835, 2.112], [0.0, 0.0, 2.112], [-4.17, -7.223, 4.666], [-6.256, -3.612, 4.666], [0.0, -7.223, 4.666], [-2.085, -3.612, 4.666], [-2.085, -10.835, 4.666], [0.0, 0.0, 4.666], [-6.256, -8.427, 5.5], [0.0, -4.816, 5.5], [-2.085, -8.427, 5.5], [-4.17, -4.816, 5.5], [-6.256, -1.204, 5.5], [-2.085, -1.204, 5.5], [-2.088, -1.393, 8.01], [-6.249, -1.332, 8.044], [-6.266, -8.464, 8.031], [-2.078, -8.451, 8.031], [0.006, -4.688, 8.079], [-4.172, -4.703, 8.082], [-4.131, -0.103, 8.682], [-0.036, -0.119, 8.68], [-4.176, -7.132, 8.663], [0.003, -7.111, 8.683], [-6.251, -3.686, 9.28], [-2.085, -3.706, 9.294], [-6.304, -8.471, 11.371], [-2.045, -8.432, 11.393], [-6.214, -0.271, 11.271], [-3.824, -0.093, 11.234], [-0.265, -0.137, 11.238], [-4.187, -7.074, 11.229], [0.012, -6.957, 11.256], [-6.245, -3.655, 11.827], [-2.081, -3.732, 11.831], [-2.086, -1.53, 13.303], [-6.234, -5.908, 13.39], [0.006, -3.753, 13.344], [-4.159, -3.756, 13.346], [-2.065, -5.924, 13.406], [0.02, -8.143, 13.654], [-4.154, -8.143, 13.641], [-6.253, -1.663, 13.648], [-6.203, -10.298, 13.706], [-2.125, -10.299, 13.702], [-2.074, -3.781, 15.388], [-4.151, -5.879, 15.41], [0.016, -5.88, 15.415], [-6.245, -3.839, 15.442], [-6.24, -8.047, 15.478], [-2.075, -8.05, 15.48], [-0.063, -1.7, 15.464], [-4.093, -1.699, 15.463], [0.012, -10.34, 15.493], [-4.156, -10.304, 15.561], [-6.234, -5.947, 17.403], [-6.249, -1.657, 17.366], [-0.001, -3.799, 17.392], [-2.066, -5.929, 17.385], [-4.153, -8.087, 17.406], [-6.26, -10.289, 17.406], [-2.079, -1.642, 17.436], [-4.15, -3.799, 17.393], [0.017, -8.104, 17.389], [-2.054, -10.29, 17.407], [0.028, -5.948, 19.34], [0.012, -1.632, 19.338], [-2.077, -3.794, 19.347], [-4.135, -5.942, 19.346], [-6.228, -8.112, 19.339], [0.011, -10.29, 19.348], [-4.189, -1.632, 19.338], [-6.248, -3.788, 19.33], [-2.05, -8.107, 19.333], [-4.16, -10.302, 19.316], [-2.045, -5.954, 21.279], [-2.096, -1.615, 21.272], [-4.169, -3.785, 21.289], [-6.216, -5.951, 21.273], [0.042, -8.138, 21.277], [-2.083, -10.285, 21.28], [-6.267, -1.615, 21.286], [0.008, -3.787, 21.285], [-4.128, -8.143, 21.268], [-6.241, -10.286, 21.284]]}}, {"contact_face": "(111)", "contact_strains_percent": [-4.2, -4.2], "area_angstrom2": 60.2, "formula": "Ag48Cd28S31", "electron_barrier_eV": 0.16, "hole_barrier_eV": 2.0, "interface_energy_J_per_m2": 0.62, "rough_electron_barrier_at_the_opposite_face_eV": 0.21, "depth_of_the_deepest_atom_whose_bonding_differs_from_the_bulks_angstrom": 4.0, "k_mesh": [4, 4, 1], "largest_force_eV_per_angstrom": 0.052, "relaxation_settled": true, "thickest_mixed_layer_angstrom": 0.0, "contact_atoms": 48, "contact_atoms_over_3.6_angstrom_from_the_semiconductors": 36, "structure_from_the_learned_potential": {"lattice_angstrom": [[8.341, 0.0, 0.0], [-4.17, 7.223, 0.0], [-3.235, -0.526, 39.426]], "species": ["Ag", "Ag", "Ag", "Ag", "Ag", "Ag", "Ag", "Ag", "Ag", "Ag", "Ag", "Ag", "Ag", "Ag", "Ag", "S", "S", "S", "S", "Cd", "Cd", "Cd", "Cd", "S", "S", "S", "S", "Cd", "Cd", "Cd", "Cd", "S", "S", "S", "S", "Cd", "Cd", "Cd", "Cd", "S", "S", "S", "S", "Cd", "Cd", "Cd", "Cd", "S", "S", "S", "S", "Cd", "Cd", "Cd", "Cd", "S", "S", "S", "S", "Cd", "Cd", "Cd", "Cd", "S", "S", "S", "S", "Cd", "Cd", "Cd", "Cd", "S", "S", "S", "Ag", "Ag", "Ag", "Ag", "Ag", "Ag", "Ag", "Ag", "Ag", "Ag", "Ag", "Ag", "Ag", "Ag", "Ag", "Ag", "Ag", "Ag", "Ag", "Ag", "Ag", "Ag", "Ag", "Ag", "Ag", "Ag", "Ag", "Ag", "Ag", "Ag", "Ag", "Ag", "Ag"], "cartesian_positions_angstrom": [[4.582, 2.894, -16.961], [-2.316, 5.385, -16.958], [1.837, 2.897, -16.926], [0.476, 0.534, -16.922], [5.959, 0.53, -16.917], [0.418, 5.377, -16.913], [3.233, 5.334, -16.84], [-0.976, 2.948, -16.823], [3.217, 0.533, -15.827], [0.501, 2.092, -14.59], [1.755, 6.198, -14.603], [3.213, 3.536, -14.574], [-3.553, 6.238, -14.571], [5.783, 2.046, -14.54], [-0.973, 4.762, -14.535], [4.169, 2.445, -12.388], [-2.125, 5.992, -12.386], [-0.026, 2.416, -12.196], [2.055, 6.03, -12.174], [4.098, 0.034, -11.492], [4.155, 7.23, -11.372], [6.196, 3.638, -11.368], [2.065, 3.61, -11.372], [-0.022, 7.234, -8.94], [6.254, 3.611, -8.859], [4.173, 7.213, -8.853], [2.095, 3.613, -8.853], [2.054, 6.036, -8.048], [0.006, 2.403, -8.039], [-2.073, 6.024, -8.032], [4.17, 2.392, -8.032], [2.085, 6.019, -5.5], [4.17, 2.408, -5.5], [-2.085, 6.019, -5.5], [0.0, 2.408, -5.5], [0.0, 0.0, -4.666], [-2.085, 3.612, -4.666], [4.17, 0.0, -4.666], [2.085, 3.612, -4.666], [0.0, 0.0, -2.112], [-2.085, 3.612, -2.112], [4.17, 0.0, -2.112], [2.085, 3.612, -2.112], [2.085, 6.019, -1.277], [4.17, 2.408, -1.277], [-2.085, 6.019, -1.277], [0.0, 2.408, -1.277], [2.085, 6.019, 1.277], [4.17, 2.408, 1.277], [-2.085, 6.019, 1.277], [0.0, 2.408, 1.277], [0.0, 0.0, 2.112], [-2.085, 3.612, 2.112], [4.17, 0.0, 2.112], [2.085, 3.612, 2.112], [0.0, 0.0, 4.666], [-2.085, 3.612, 4.666], [4.17, 0.0, 4.666], [2.085, 3.612, 4.666], [2.085, 6.019, 5.5], [4.17, 2.408, 5.5], [-2.085, 6.019, 5.5], [0.0, 2.408, 5.5], [4.176, 2.398, 8.048], [-2.035, 5.984, 8.074], [2.038, 5.98, 8.075], [0.003, 2.456, 8.074], [4.169, 7.214, 8.235], [2.134, 3.574, 8.983], [6.215, 3.579, 8.984], [4.173, 0.042, 8.985], [2.086, 3.603, 11.475], [-0.002, 7.211, 11.477], [-2.085, 3.606, 11.476], [1.636, 5.751, 12.773], [0.0, 2.924, 12.77], [5.796, 1.46, 12.777], [2.544, 1.461, 12.78], [4.171, 4.275, 12.784], [-1.644, 5.754, 12.777], [4.161, 7.215, 14.09], [-0.007, 4.809, 15.109], [4.165, 2.4, 15.118], [6.968, 2.363, 15.182], [2.795, 4.846, 15.186], [1.361, 2.364, 15.184], [1.428, 7.215, 15.184], [-1.441, 7.215, 15.19], [5.534, 4.847, 15.191], [1.364, 0.793, 17.616], [-0.015, 3.209, 17.612], [6.946, 0.794, 17.614], [-1.404, 5.615, 17.621], [5.546, 3.208, 17.606], [4.156, 0.8, 17.607], [4.156, 5.629, 17.617], [2.767, 3.207, 17.605], [1.375, 5.616, 17.613], [-0.019, 1.592, 20.075], [-1.403, 4.013, 20.089], [5.54, 1.606, 20.08], [-2.806, 6.425, 20.09], [4.159, 4.008, 20.075], [2.77, 1.602, 20.074], [2.773, 6.428, 20.077], [1.373, 4.013, 20.072], [-0.015, 6.416, 20.09]]}, "structure_relaxed_in_r2scan": {"lattice_angstrom": [[8.341, 0.0, 0.0], [-4.17, 7.223, 0.0], [-3.239, -0.528, 39.466]], "species": ["Ag", "Ag", "Ag", "Ag", "Ag", "Ag", "Ag", "Ag", "Ag", "Ag", "Ag", "Ag", "Ag", "Ag", "Ag", "S", "S", "S", "S", "Cd", "Cd", "Cd", "Cd", "S", "S", "S", "S", "Cd", "Cd", "Cd", "Cd", "S", "S", "S", "S", "Cd", "Cd", "Cd", "Cd", "S", "S", "S", "S", "Cd", "Cd", "Cd", "Cd", "S", "S", "S", "S", "Cd", "Cd", "Cd", "Cd", "S", "S", "S", "S", "Cd", "Cd", "Cd", "Cd", "S", "S", "S", "S", "Cd", "Cd", "Cd", "Cd", "S", "S", "S", "Ag", "Ag", "Ag", "Ag", "Ag", "Ag", "Ag", "Ag", "Ag", "Ag", "Ag", "Ag", "Ag", "Ag", "Ag", "Ag", "Ag", "Ag", "Ag", "Ag", "Ag", "Ag", "Ag", "Ag", "Ag", "Ag", "Ag", "Ag", "Ag", "Ag", "Ag", "Ag", "Ag"], "cartesian_positions_angstrom": [[4.574, 2.909, -16.974], [-2.336, 5.387, -16.972], [1.836, 2.903, -16.94], [0.47, 0.539, -16.938], [5.932, 0.535, -16.956], [0.4, 5.398, -16.954], [3.225, 5.34, -16.839], [-0.986, 2.956, -16.829], [3.212, 0.534, -15.759], [0.523, 2.087, -14.604], [1.709, 6.217, -14.622], [3.202, 3.524, -14.578], [-3.554, 6.269, -14.577], [5.786, 2.025, -14.568], [-0.964, 4.779, -14.567], [4.19, 2.442, -12.371], [-2.113, 5.973, -12.371], [-0.004, 2.403, -12.19], [2.057, 6.029, -12.18], [4.096, 0.034, -11.501], [4.169, 7.213, -11.396], [6.223, 3.623, -11.381], [2.087, 3.608, -11.396], [-0.022, 7.232, -8.924], [6.256, 3.608, -8.846], [4.171, 7.21, -8.85], [2.094, 3.612, -8.85], [2.055, 6.034, -8.062], [0.008, 2.4, -8.054], [-2.077, 6.023, -8.045], [4.168, 2.394, -8.045], [2.085, 6.019, -5.5], [4.17, 2.408, -5.5], [-2.085, 6.019, -5.5], [0.0, 2.408, -5.5], [0.0, 0.0, -4.666], [-2.085, 3.612, -4.666], [4.17, 0.0, -4.666], [2.085, 3.612, -4.666], [0.0, 0.0, -2.112], [-2.085, 3.612, -2.112], [4.17, 0.0, -2.112], [2.085, 3.612, -2.112], [2.085, 6.019, -1.277], [4.17, 2.408, -1.277], [-2.085, 6.019, -1.277], [0.0, 2.408, -1.277], [2.085, 6.019, 1.277], [4.17, 2.408, 1.277], [-2.085, 6.019, 1.277], [0.0, 2.408, 1.277], [0.0, 0.0, 2.112], [-2.085, 3.612, 2.112], [4.17, 0.0, 2.112], [2.085, 3.612, 2.112], [0.0, 0.0, 4.666], [-2.085, 3.612, 4.666], [4.17, 0.0, 4.666], [2.085, 3.612, 4.666], [2.085, 6.019, 5.5], [4.17, 2.408, 5.5], [-2.085, 6.019, 5.5], [0.0, 2.408, 5.5], [4.177, 2.399, 8.029], [-2.035, 5.986, 8.058], [2.042, 5.992, 8.055], [-0.002, 2.451, 8.054], [4.176, 7.215, 8.303], [2.136, 3.577, 8.984], [6.215, 3.578, 9.006], [4.175, 0.045, 9.006], [2.07, 3.612, 11.454], [-0.007, 7.218, 11.488], [-2.092, 3.607, 11.487], [1.667, 5.774, 12.78], [-0.004, 2.882, 12.78], [5.815, 1.449, 12.806], [2.504, 1.453, 12.774], [4.157, 4.315, 12.774], [-1.659, 5.764, 12.797], [4.162, 7.218, 13.996], [-0.009, 4.811, 15.09], [4.172, 2.397, 15.097], [6.979, 2.349, 15.213], [2.798, 4.843, 15.195], [1.366, 2.364, 15.195], [1.448, 7.213, 15.213], [-1.445, 7.219, 15.197], [5.528, 4.851, 15.198], [1.352, 0.802, 17.617], [-0.026, 3.221, 17.608], [6.93, 0.804, 17.668], [-1.416, 5.623, 17.614], [5.532, 3.216, 17.619], [4.142, 0.809, 17.619], [4.143, 5.636, 17.618], [2.758, 3.213, 17.589], [1.359, 5.62, 17.609], [-0.006, 1.583, 20.092], [-1.385, 4.004, 20.102], [5.552, 1.599, 20.099], [-2.788, 6.415, 20.058], [4.175, 3.995, 20.083], [2.789, 1.595, 20.081], [2.788, 6.421, 20.094], [1.387, 4.004, 20.071], [0.001, 6.405, 20.103]]}}], "notes_on_the_results": {"notes": ["in cells 1 and 2 the two interfaces together are rich in the semiconductor's anions, as the search could choose among a face's endings and add atoms; a real contact with fewer to draw on could have another barrier", "at electron barriers under 0.18 eV the Fermi level is inside r²SCAN's own conduction band, whose electrons may hold the barrier up", "the search could add or remove atoms at the chemical potentials given, as if from a reservoir, and the interface energy includes what that gained; had the two crystals been their only source, with pure elements left over, the same cells would give 0.96 J/m², or less if those elements reacted in turn", "the calculated gap is 0.2 to 0.4 eV narrower than the measured one"]}, "run_times": ["structure search with the learned potential PET-MAD, 3 runs (83 to 163 atoms): 507 to 762 s each on 16 vCPUs (AMD EPYC).", "r²SCAN relaxation in our DFT code, 2 runs (107 to 163 atoms): 247 to 432 s each on 16 vCPUs (Intel Xeon).", "r²SCAN single point in our DFT code (163 atoms): 414 s on 60 vCPUs (AMD EPYC).", "r²SCAN single point in our DFT code (107 atoms): 213 s on 16 vCPUs (Intel Xeon)."]}